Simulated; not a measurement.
{"formula": "NaGa2PaI8", "space_group": "P2/m", "property": "relaxed structure and formation energy", "method": {"name": "r²SCAN+rVV10", "program": "dft", "known_error": "On compounds of Pa to Cm in our tests, with or without rVV10, it missed over 50 measured formation enthalpies by 0.07 to 0.08 eV per atom and 147 volumes by 2.2% on average. Its competing phases and elements may have used any of our builds. Put on one zero, their energies agreed within 0.13 meV per atom in nine of ten, but about one magnetic run in fifty ended in another state."}, "notes": ["The values with spin–orbit coupling rest on a further run, with no atom moved. All the others leave it out. With Pa to Cm we haven't tested the coupling's effect on the formation energy against measurement, and it can differ much between functionals and between programs.", "The hull is built from a list of measured and predicted phases of these elements, in the same method. Most of those were relaxed by a learned potential and then loosely by DFT, which in a few left the potential's cell as it was.", "In our tests the cohesive energies of Th to Cm missed by up to 1 eV per atom.", "A label such as I1 counts that element's sites, in the structure's order.", "Our list of phases has no other structure of this formula, so none was compared.", "Few compounds of Pa have been made, so a missing competing phase is likelier than usual.", "Protactinium has no stable isotope, so this crystal is radioactive.", "Where empty 5f levels set the gap, that in r²SCAN+rVV10 can be far narrower than a hybrid functional's, and we haven't tested it against measurement.", "With spin–orbit coupling a gap in r²SCAN+rVV10 is usually too narrow, so it needn't be nearer the real one than the gap without."], "caution": "Some of these results are doubtful; see the notes after them.", "structure": {"cell": {"a": 7.093, "b": 8.954, "c": 7.665, "beta": 90.55}, "sites": [["Na", "1a", 0, 0, 0], ["Ga", "2l", 0.5, 0.2293, 0.5], ["Pa", "1b", 0, 0.5, 0], ["I", "2m", 0.2542, 0, 0.342], ["I", "2n", 0.221, 0.5, 0.3231], ["I", "4o", 0.2504, 0.2664, 0.8534]], "relaxed_in": "r²SCAN+rVV10", "before_relaxation": {"source": "a calculated one from the Alexandria database", "space_group": "P2/m", "cell": {"a": 7.346, "b": 9.384, "c": 7.875, "beta": 91.45}, "sites": [["Na", "1a", 0, 0, 0], ["Ga", "2l", 0.5, 0.225, 0.5], ["Pa", "1b", 0, 0.5, 0], ["I", "2m", 0.2688, 0, 0.3304], ["I", "2n", 0.2262, 0.5, 0.3121], ["I", "4o", 0.2356, 0.2755, 0.8533]]}}, "values": {"formation_energy_eV_per_atom": -0.825, "energy_above_hull_meV_per_atom": 86, "cohesive_energy_eV_per_atom": 2.97, "band_gap_eV": 0.49, "gap_is_direct": true, "least_direct_gap_eV": 0.49, "density_g_per_cm3": 4.81, "volume_Å3_per_atom": 40.56, "magnetic_order": "none", "formation_energy_with_spin_orbit_eV_per_atom": -0.825, "band_gap_with_spin_orbit_eV": 0.37, "least_direct_gap_with_spin_orbit_eV": 0.4, "dimensions_of_bonding": 3, "is_polar": false, "nearest_neighbours_Å": {"Pa–I": 2.92, "Ga–I": 2.95, "Na–I": 3.17}, "neighbours": {"Na": "6 I (2 at 3.17 and 4 at 3.19 Å) [NaI₆ octahedron, angles 83 to 97°]", "Ga": "6 I (2 at 2.95, 2 at 3.27 and 2 at 3.40 Å)", "Pa": "6 I (2 at 2.92 and 4 at 2.97 Å) [PaI₆ octahedron]", "I1": "2 Ga at 2.95 Å and 1 Na at 3.17 Å", "I2": "1 Pa at 2.92 Å and 2 Ga at 3.40 Å", "I3": "1 Pa at 2.97 Å, 1 Na at 3.19 Å and 1 Ga at 3.27 Å"}, "lowest_mixture_of_other_formulas": [{"formula": "PaI4", "space_group": "P2_1/c", "share_of_atoms": 0.417, "formation_energy_eV_per_atom": -1.122, "structure_is_by_analogy": true}, {"formula": "NaGaI3", "space_group": "P2_1/m", "share_of_atoms": 0.417, "formation_energy_eV_per_atom": -0.915, "structure_is_by_analogy": true}, {"formula": "GaI2", "space_group": "C2/m", "share_of_atoms": 0.125, "formation_energy_eV_per_atom": -0.499, "structure_is_by_analogy": true}, {"formula": "Ga", "share_of_atoms": 0.042}], "energy_above_that_mixture_meV_per_atom": 86}, "notes_on_the_results": {"notes": ["DFT reaches this structure both by itself and after a learned potential has taken the relaxation's first steps. No distortion of lower symmetry was looked for, except any that an order of spins or orbitals brings, so the crystal may be unstable against one.", "With a gap as narrow as this crystal's, r²SCAN+rVV10 can put the wrong valley lowest, as it does in Ge.", "Through its 6 I, Na shares edges with 2 Pa, and corners with 8 Ga. Through its 6 I, Ga shares edges with 2 Ga, and corners with 4 Na and 4 Pa. Through its 6 I, Pa shares edges with 2 Na, and corners with 8 Ga.", "The formation energy is relative to bcc Na, α-Ga, tetragonal Pa and solid I₂.", "The GaI₂ in the mixture lies 15 meV per atom below a measured form, which is in space group R3c (COD 1537330).", "No moments survive from a start with parallel spins.", "The band gap is direct, at the zone-boundary point k = (0.5, 0, 0). The conduction bands are as low at the zone-boundary point k = (0.5, 0, −0.5), to within 0.01 eV. Here k is in the reciprocal axes of the conventional cell.", "Spin–orbit coupling changes the gap by at most a third, and on average narrows the direct gaps by under a third of the least one, so the bands are taken not to be inverted by it."]}, "run_times": {"relaxation_and_ground_state": ["The learned potential PET-MAD, first guess at the structure, which DFT may not use (12 atoms): 10 s on 4 vCPUs (AMD EPYC).", "r²SCAN+rVV10 single point, 2 runs (12 atoms): 23 s (36 k-points) and 26 s (3×3×3 k-mesh, spin-polarised) on 4 vCPUs (Intel Xeon).", "r²SCAN+rVV10 single point, 3 runs (12 atoms): from 14 s (3×3×3 k-mesh, spin-polarised) to 27 s (128 k-points) on 16 vCPUs (Intel Xeon), summing to 58 s.", "r²SCAN+rVV10 relaxation, 4 runs (12 atoms): from 9 s (3×3×3 k-mesh, 6 steps) to 30 s (36 k-points, 9 steps) on 16 vCPUs, summing to 63 s.", "r²SCAN+rVV10 single point with band energies, 2 runs (12 atoms, 54 k-points): 11 s (bands at 28 k-points) and 21 s (bands at 104 k-points) on 16 vCPUs (Intel Xeon).", "r²SCAN+rVV10+SOC single point with band energies, 2 runs (12 atoms, 36 k-points): 22 s (bands at 14 k-points) and 48 s (with a search for the band edges over many further k-points) on 16 vCPUs (Intel Xeon).", "Together these used 63 vCPU-minutes."]}}